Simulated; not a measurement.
{"formula": "CsZnInAs2", "space_group": "C2/m", "property": "orbital make-up of the electronic states", "method": {"name": "r²SCAN+rVV10, with Löwdin's projections of the states", "program": "our DFT code", "known_error": "In our tests on 61 crystals, our DFT code and VASP agreed within 0.05 eV on a centre and 1 point on a share nine times in ten, but another choice of orbitals often changes a share by 10 to 60% of itself, and typically moves a centre by 0.1 eV, or by 0.3 for an early metal's d and 0.7 for a metal's p."}, "notes": ["Our DFT code projects the states on free atoms' orbitals, made orthogonal by Löwdin's method, and our own script averages over energy, so counts and shares are approximate.", "A shell's centre is the mean energy of the middle 80% of its filled states, over all its element's atoms, and its marks are the means around their 10% and 90% points. Its count includes its share of the bonds, so a formally empty shell has one too.", "In our tests against measurement (in arXiv:1505.05245 and arXiv:2007.11150), r²SCAN put the d states of Zn and Cd 1.6 to 3.2 eV too high.", "Energies are from the valence-band top, and states are counted down to −17 eV. A shell may have gaps between its marks, so its centre is a mean and needn't be a level. Weight in a distant band can pull a mark far out, and the centre too.", "The shares of the highest filled and the lowest empty state are means over any states that are degenerate with them. Those within 0.3 eV can differ, since a flatter band nearby can outweigh that state.", "The empty d shell of Cs isn't projected on, so the other atoms' shares take in part of that weight.", "These states are calculated without spin–orbit coupling, which would split Cs 5p and In 5p."], "caution": "Some of these results are doubtful; see the notes after them.", "values": {"filled_shells": {"Cs 5p": {"electrons_per_atom": 6.0, "centre_eV": -9.26, "lower_mark_eV": -9.7, "upper_mark_eV": -9.1}, "Zn 3d": {"electrons_per_atom": 10.0, "centre_eV": -7.13, "lower_mark_eV": -7.3, "upper_mark_eV": -6.9}, "In 5s": {"electrons_per_atom": 1.1, "centre_eV": -6.1, "lower_mark_eV": -11.4, "upper_mark_eV": -3.4}, "In 5p": {"electrons_per_atom": 1.8, "centre_eV": null, "lower_mark_eV": null, "upper_mark_eV": -1.4}, "As 4s": {"electrons_per_atom": 1.7, "centre_eV": -10.35, "lower_mark_eV": -11.8, "upper_mark_eV": -5.2}, "As 4p": {"electrons_per_atom": 4.2, "centre_eV": -2.3, "lower_mark_eV": -5.6, "upper_mark_eV": -0.7}}, "shares_within_0.3_eV_of_the_valence_band_top_percent": {"As 4p": 91, "Zn 3d": 2, "In 5p": 2, "the rest": 4}, "shares_within_0.3_eV_of_the_conduction_band_bottom_percent": {"In 5s": 22, "As 4p": 20, "In 5p": 8, "As 4s": 3, "the rest": 47}, "shares_of_the_highest_filled_state_percent": {"As 4p": 94, "Zn 3d": 2, "In 5p": 1, "the rest": 3}, "shares_of_the_lowest_empty_state_percent": {"In 5s": 25, "As 4p": 17, "In 5p": 7, "As 4s": 3, "the rest": 48}}, "structure": {"cell": {"a": 13.815, "b": 4.29, "c": 10.262, "beta": 98.56}, "sites": [["Cs", "4i", 0.1554, 0, 0.1619], ["Zn", "4i", 0.1759, 0, 0.5724], ["In", "4i", 0.4544, 0, 0.3221], ["As", "4i", 0.1244, 0, 0.8006], ["As", "4i", 0.3631, 0, 0.5554]], "relaxed_in": "r²SCAN+rVV10", "starting_structure": "a calculated one from the Alexandria database"}, "ground_state": {"method": "r²SCAN+rVV10", "program": "our DFT code", "energy_above_hull_meV_per_atom": 3, "magnetic_order": "none"}, "notes_on_the_results": {"notes": ["Part of In 5p lies far down, among the s bands, which pull its lower mark down to −11.0 eV, and can pull its centre too, which comes out at −4.85 eV, so neither is given as a value.", "The highest energy at which Cs 5p holds most of the states is −9.02 eV, and the next band begins 1.55 eV above that.", "The rest of the states lies in shells that aren't named, such as most elements' outer s, or in no orbital, as between the atoms. At the conduction-band bottom it is so large that the named shells are a poor description. Most metals' empty p shells aren't projected on, so their neighbours' counts and shares take in part of that weight.", "The remaining notes are on the crystal's structure and ground state.", "At its size, the gap in r²SCAN+rVV10 is typically 20 to 40% too narrow, by our tests, and can be under half the real one."]}, "run_times": {"this_property": ["Our DFT code, r²SCAN+rVV10 single point with density of states (10 atoms, 147 k-points, 1,176-point k-mesh for the density of states): 56 s on 16 vCPUs (Intel Xeon)."]}}